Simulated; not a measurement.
{"formula": "Ce3Rh2Si2", "space_group": "Pbcm", "property": "magnetic moments under pressure", "method": {"name": "r²SCAN, from cells of slightly less and more volume with the shape and atoms relaxed, at 0 K", "program": "dft", "known_error": "In our tests of r²SCAN on three strongly magnetic metals, the net moment's fall with pressure was within 12% of the measured one in two of them, but three times too small in YFe₂, and in 29 crystals whose d ln m/d ln V was 1 or more, another meta-GGA found no magnetic order in half, and typically differed by a factor of two in the rest."}, "notes": ["The remaining notes are on the crystal's structure and ground state.", "r²SCAN leaves the 4f electron of trivalent Ce at the Fermi level, which can make an insulator a metal. A partly filled 4f shell has several states in r²SCAN, and a calculation can end in one that is up to 0.1 eV per atom above the lowest.", "r²SCAN can give a metal moments that are too large, or that the real one lacks, and can choose the wrong order."], "caution": "Some of these results are doubtful; see the notes after them.", "structure": {"cell": {"a": 5.644, "b": 7.991, "c": 13.157}, "sites": [["Ce", "4d", 0.1434, 0.2479, 0.25], ["Ce", "8e", 0.3552, 0.6064, 0.5989], ["Rh", "8e", 0.1234, 0.537, 0.0909], ["Si", "4c", 0.1412, 0.25, 0], ["Si", "4d", 0.3491, 0.6017, 0.25]], "relaxed_in": "r²SCAN", "starting_structure": "a calculated one from the Materials Project"}, "values": {"log_moment_slope_with_log_volume": 1.92, "hydrostatic_bulk_modulus_GPa": 80.4}, "ground_state": {"method": "r²SCAN", "program": "dft", "energy_above_hull_meV_per_atom": 0, "magnetic_order": "antiferromagnetic"}, "notes_on_the_results": {"notes": ["With 2% less and more volume (steps of 0.02 in ln V), and the shape and atoms relaxed, in the same magnetic order, the pressure changes by +1.68 and −1.53 GPa, which is a bulk modulus of 80.4 GPa. Each 1% of volume changes a by 0.42%, b by 0.31% and c by 0.27%.", "The integral of the spin density's size, which is 0.45 μB per atom, changes by −3.95% when squeezed and by +3.74% when stretched, so d ln m/d ln V is 1.92.", "Its elastic constants didn't settle whether the structure is mechanically stable, and these results are for it with its symmetry kept."]}, "run_times": {"this_property": ["r²SCAN relaxation in a fixed cell, with its SCF unconverged, 8 runs (28 atoms, 150 k-points, spin-polarised): 26 to 46 min each on 16 vCPUs (Intel Xeon), summing to 5.1 h.", "r²SCAN relaxation in a fixed cell, 8 runs (28 atoms, 150 k-points, spin-polarised): from 67 min (3 steps) to 2.4 h (5 steps) on 32 vCPUs (Intel Xeon), summing to 14 h.", "Together these used 533 vCPU-hours."]}}